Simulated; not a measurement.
{"material": "amorphous SiO₂/largely crystalline HfO₂ with an oxide layer of 50% Ba and 50% Yb", "family": "dipole layers between amorphous silica and largely crystalline hafnia", "design": {"dopant": "Ba", "codopant": "Yb", "share": 50}, "added_cations_1e14_per_cm2": {"Ba": 3.63, "Yb": 3.63}, "method": "Learned potentials made this structure. NEP89 quenched the two films, and PET-MAD relaxed them, and then, with every mass set to 25 u, melted the middle of the stack at 5000 K, held it at 3200 K for 4.5 ps, cooled it to 1400 K in 9 ps and then to 100 K, and relaxed it. r²SCAN in VASP at 420 eV (PAW, Γ point, dipole correction) then relaxed it for up to 12 steps, towards 0.12 eV/Å. Atoms tagged 0 stayed where the potentials put them, and those tagged 2 moved as one body. A threshold shift is the vacuum step of a blank, which is the same stack with a layer of HfO₂, less this stack's. The learned potential is poor for open 4f shells, so it melted Lu in place of Yb, and only the DFT relaxation tells the two apart. There Yb is trivalent, with its 4f electrons held in the core, so their levels are left out of the gap. Our DFT code has no PAW file of Eu, Gd or Yb with 4f in the core, so VASP calculated these cells. The undoped ones are our DFT code's.", "check_against_measurements": "This method missed its check: for six elements, differences between mean shifts were 0.32 V off, where 0.25 was allowed and predicting no change gives 0.44. That supports a large change's direction, and not its size. The other quantities are unchecked. No measured shift was compared for Ba. No measured shift was compared for Yb.", "limits": "There is no silicon channel, gate metal or fixed charge, and the layer was put at the interface by hand. The potentials have no explicit long-range electrostatics. PET-MAD's energies favour large dipoles more than r²SCAN's do, so it probably exaggerates differences between layers. The slab's free faces can set its gap. The melt's height is fixed by an assumed volume for each oxide, which the added thickness mostly repeats.", "note": "This is one small glass. Its step scatters from glass to glass by 0.6 to 1.2 V, depending on the layer, so only the mean of many is a prediction. A state's shares are of its weight inside VASP's PAW spheres, and another division would give other shares.", "zero_of_the_shifts": "The blank only adds HfO₂ to HfO₂, which should shift nothing, yet its vacuum step lies 0.26 ± 0.05 V from that of the stack with no layer, for an unknown cause. So the zero of these shifts is unsure by about that much, and those from the blank were mostly more negative than the measured ones.", "threshold_shift_of_all_cells_V": {"mean": -0.922, "standard_error": 0.08, "cells": 127, "mean_from_the_stack_with_no_layer": -0.654}, "r2SCAN": {"vacuum_step_hafnia_less_silica_eV": -1.657, "slab_gap_eV": 3.776, "highest_filled_state_shares": {"Si": 0.0, "O": 0.97, "Hf": 0.0, "Ba": 0.02, "Yb": 0.0}, "lowest_empty_state_shares": {"Si": 0.0, "O": 0.14, "Hf": 0.86, "Ba": 0.0, "Yb": 0.0}, "threshold_shift_V": 0.805, "largest_force_left_eV_per_angstrom": 0.388, "dopants": {"Ba": {"effective_coordination_number": 5.85, "oxygen_bond_angstrom": 2.727, "share_of_its_oxygens_on_Si": 0.52, "share_of_its_oxygens_on_Hf": 0.52}, "Yb": {"effective_coordination_number": 4.87, "oxygen_bond_angstrom": 2.179, "share_of_its_oxygens_on_Si": 0.53, "share_of_its_oxygens_on_Hf": 0.41}}, "Si_O_Si_bridges": 42, "oxygens_on_one_Si": 12, "O_O_bonds": 0}, "structure_from_the_learned_potentials": {"cell_angstrom": [10.5, 10.5, 29.0], "elements": "Si O Si O O O O O O Si O O O O Si Si O Si O Si O O O O Si O Si Si O O Si O O Si Si Si O O O Si O Si O O O Si Si Si Si O O O O O O O O O O O Si Si O O Si O O Si O O O O O O O Hf Hf O O Hf O O O Hf O O Hf O Hf O O Hf O Hf O O Hf Hf O O Hf O O Hf O O O O Hf Hf Hf O O O O O Hf O Hf O O O O O O O O Hf Hf O O O Hf Hf Hf O O O O O O Hf Hf O O O O O O Ba O O Ba Yb O O Yb Yb O Ba Yb Ba", "tags": "000101000011010100011110011110011111011001010010000110010001110111100011112121111121212121212111112212112121222211122122222112111221221212221222111111111111111111", "positions_angstrom": [[9.522, 5.212, 6.272], [1.116, 10.161, 7.483], [8.882, 2.516, 6.265], [2.222, 9.175, 11.215], [2.77, 6.05, 5.44], [9.049, 6.058, 12.272], [8.828, 3.955, 5.488], [6.67, 3.954, 8.838], [2.35, 8.626, 5.558], [1.227, 9.735, 5.893], [2.909, 6.729, 11.805], [0.627, 7.67, 12.779], [7.623, 1.512, 5.998], [4.374, 8.366, 9.892], [9.323, 7.994, 6.212], [3.364, 4.474, 8.996], [2.025, 3.406, 5.177], [4.542, 7.228, 8.723], [2.175, 1.933, 7.228], [3.464, 9.699, 10.32], [8.657, 1.413, 10.144], [1.036, 1.799, 9.597], [3.055, 2.367, 11.363], [5.944, 7.46, 7.904], [6.15, 8.318, 6.524], [4.421, 0.085, 11.271], [1.653, 7.653, 11.471], [9.943, 7.941, 9.339], [2.943, 0.135, 9.111], [8.635, 5.38, 7.64], [1.447, 2.0, 5.771], [7.288, 9.715, 10.62], [5.768, 2.272, 10.868], [9.52, 7.419, 13.082], [8.211, 5.95, 10.865], [1.646, 2.874, 10.689], [1.71, 0.561, 5.05], [4.229, 3.142, 9.113], [4.799, 5.692, 16.497], [3.375, 7.465, 6.008], [9.518, 6.581, 5.43], [4.488, 1.631, 11.744], [7.717, 8.217, 6.104], [4.27, 5.782, 9.408], [3.365, 7.484, 7.633], [2.111, 4.739, 6.154], [4.136, 5.009, 15.157], [8.258, 4.146, 8.615], [6.875, 0.624, 7.165], [3.033, 4.495, 7.449], [9.944, 7.774, 7.718], [6.652, 5.87, 11.154], [0.8, 3.148, 12.03], [5.924, 9.937, 6.617], [8.842, 2.826, 7.863], [9.771, 9.503, 9.711], [4.935, 7.755, 5.553], [0.576, 4.932, 6.652], [10.242, 9.147, 5.524], [0.759, 7.342, 10.108], [8.417, 10.434, 9.65], [5.746, 2.682, 9.26], [5.98, 1.523, 8.157], [8.706, 8.705, 12.558], [7.281, 9.511, 12.27], [8.768, 4.542, 10.127], [8.64, 7.15, 9.886], [1.67, 0.915, 8.38], [10.326, 1.927, 5.894], [8.086, 10.448, 8.01], [2.043, 4.261, 9.906], [6.122, 8.447, 12.789], [6.557, 9.215, 18.416], [4.864, 0.333, 16.385], [1.47, 4.651, 23.945], [8.52, 4.866, 18.066], [8.475, 6.096, 22.415], [10.375, 1.154, 18.331], [8.612, 0.643, 16.53], [1.482, 10.285, 18.547], [1.465, 3.657, 20.206], [1.401, 6.321, 20.321], [6.718, 2.261, 21.939], [10.264, 2.476, 19.861], [1.463, 2.208, 23.883], [3.582, 9.28, 18.827], [3.218, 3.504, 23.522], [1.515, 1.096, 20.282], [6.72, 3.51, 23.526], [8.502, 8.878, 19.964], [4.973, 9.902, 23.942], [3.216, 2.534, 19.861], [10.216, 7.503, 21.924], [3.057, 7.675, 19.835], [8.564, 3.836, 16.382], [8.531, 1.121, 20.212], [8.494, 10.453, 18.426], [5.064, 0.099, 18.331], [6.723, 10.23, 22.129], [8.476, 9.908, 23.94], [6.684, 2.658, 19.81], [3.223, 4.974, 22.13], [1.812, 10.17, 16.582], [6.991, 7.578, 19.672], [10.219, 10.23, 22.118], [3.146, 3.971, 18.266], [3.218, 2.253, 21.934], [9.317, 7.23, 14.665], [4.973, 0.845, 22.42], [10.223, 8.757, 23.508], [1.47, 0.842, 22.407], [10.211, 2.257, 21.928], [10.295, 6.27, 18.167], [2.873, 6.502, 18.24], [8.516, 6.327, 20.262], [8.471, 2.215, 23.892], [4.973, 6.093, 22.419], [1.293, 2.338, 15.112], [3.224, 8.756, 23.512], [6.733, 7.509, 21.933], [3.226, 7.502, 21.93], [3.225, 10.226, 22.122], [4.967, 4.654, 23.95], [6.538, 4.121, 18.296], [1.378, 8.807, 19.988], [1.472, 7.46, 23.878], [4.931, 1.134, 20.22], [1.437, 5.046, 18.725], [10.147, 7.701, 19.713], [8.482, 7.465, 23.89], [6.722, 4.981, 22.136], [3.115, 1.317, 18.223], [8.47, 0.849, 22.413], [1.472, 6.088, 22.411], [4.804, 5.142, 18.44], [4.966, 2.211, 23.896], [8.543, 3.626, 19.733], [4.978, 7.461, 23.888], [8.472, 4.659, 23.947], [10.221, 4.975, 22.126], [5.016, 6.645, 19.963], [6.728, 8.758, 23.518], [10.218, 3.505, 23.518], [1.474, 9.902, 23.933], [7.3, 6.578, 17.952], [4.891, 3.724, 20.091], [10.197, 9.114, 18.146], [7.316, 0.41, 13.073], [0.032, 3.692, 18.083], [6.524, 1.812, 15.188], [4.107, 3.365, 15.367], [6.736, 1.348, 18.317], [6.784, 7.399, 15.412], [3.032, 1.392, 16.098], [4.438, 1.903, 13.319], [2.575, 5.262, 14.726], [5.029, 6.761, 12.124], [2.412, 3.319, 13.636], [5.099, 5.65, 13.966], [8.662, 2.579, 12.094], [10.025, 2.265, 16.445], [1.048, 7.679, 15.801]]}, "structure_after_r2SCAN": {"cell_angstrom": [10.5, 10.5, 29.0], "elements": "Si O Si O O O O O O Si O O O O Si Si O Si O Si O O O O Si O Si Si O O Si O O Si Si Si O O O Si O Si O O O Si Si Si Si O O O O O O O O O O O Si Si O O Si O O Si O O O O O O O Hf Hf O O Hf O O O Hf O O Hf O Hf O O Hf O Hf O O Hf Hf O O Hf O O Hf O O O O Hf Hf Hf O O O O O Hf O Hf O O O O O O O O Hf Hf O O O Hf Hf Hf O O O O O O Hf Hf O O O O O O Ba O O Ba Yb O O Yb Yb O Ba Yb Ba", "tags": "000101000011010100011110011110011111011001010010000110010001110111100011112121111121212121212111112212112121222211122122222112111221221212221222111111111111111111", "positions_angstrom": [[9.522, 5.212, 6.272], [1.116, 10.161, 7.483], [8.882, 2.516, 6.265], [2.262, 9.214, 11.229], [2.77, 6.05, 5.44], [9.044, 6.038, 12.239], [8.828, 3.955, 5.488], [6.67, 3.954, 8.838], [2.35, 8.626, 5.558], [1.227, 9.735, 5.893], [2.861, 6.725, 11.812], [0.579, 7.732, 12.654], [7.623, 1.512, 5.998], [4.364, 8.331, 9.898], [9.323, 7.994, 6.212], [3.379, 4.468, 8.988], [2.025, 3.406, 5.177], [4.542, 7.228, 8.723], [2.175, 1.933, 7.228], [3.468, 9.684, 10.263], [8.644, 1.448, 10.139], [1.081, 1.784, 9.629], [3.171, 2.366, 11.34], [5.944, 7.46, 7.904], [6.15, 8.318, 6.524], [4.538, 0.042, 11.088], [1.66, 7.686, 11.414], [10.004, 8.003, 9.315], [2.951, 0.11, 9.062], [8.635, 5.38, 7.64], [1.447, 2.0, 5.771], [7.342, 9.694, 10.574], [5.81, 2.289, 10.875], [9.517, 7.387, 13.068], [8.244, 5.988, 10.812], [1.719, 2.858, 10.694], [1.71, 0.561, 5.05], [4.246, 3.14, 9.103], [5.429, 5.566, 16.08], [3.375, 7.465, 6.008], [9.518, 6.581, 5.43], [4.569, 1.525, 11.678], [7.717, 8.217, 6.104], [4.274, 5.784, 9.412], [3.365, 7.484, 7.633], [2.111, 4.739, 6.154], [4.545, 4.896, 14.877], [8.258, 4.146, 8.615], [6.875, 0.624, 7.165], [3.033, 4.495, 7.449], [9.944, 7.774, 7.718], [6.677, 5.976, 10.983], [0.93, 3.136, 12.06], [5.924, 9.937, 6.617], [8.842, 2.826, 7.863], [9.832, 9.568, 9.694], [4.935, 7.755, 5.553], [0.576, 4.932, 6.652], [10.242, 9.147, 5.524], [0.86, 7.409, 10.004], [8.448, 10.467, 9.635], [5.762, 2.68, 9.258], [5.98, 1.523, 8.157], [8.598, 8.65, 12.664], [7.269, 9.554, 12.221], [8.794, 4.561, 10.108], [8.74, 7.206, 9.904], [1.67, 0.915, 8.38], [10.326, 1.927, 5.894], [8.086, 10.448, 8.01], [2.074, 4.252, 9.916], [6.038, 8.57, 12.697], [7.179, 8.821, 17.88], [5.606, -0.16, 15.857], [2.188, 4.35, 23.329], [9.197, 4.533, 17.431], [9.193, 5.795, 21.799], [11.058, 0.799, 17.791], [9.264, 0.26, 16.003], [2.22, 9.959, 17.99], [2.18, 3.338, 19.564], [2.096, 5.977, 19.714], [7.436, 1.959, 21.323], [10.992, 2.188, 19.257], [2.181, 1.907, 23.266], [4.25, 8.987, 18.313], [3.937, 3.202, 22.905], [2.258, 0.8, 19.668], [7.438, 3.209, 22.909], [9.202, 8.548, 19.347], [5.691, 9.601, 23.325], [3.949, 2.248, 19.238], [10.935, 7.202, 21.308], [3.724, 7.336, 19.223], [9.257, 3.483, 15.759], [9.226, 0.818, 19.633], [9.219, 10.105, 17.885], [5.721, -0.247, 17.804], [7.441, 9.929, 21.512], [9.194, 9.607, 23.323], [7.418, 2.285, 19.219], [3.941, 4.673, 21.513], [2.54, 9.764, 16.041], [7.664, 7.256, 19.151], [10.938, 9.928, 21.502], [3.937, 3.763, 17.785], [3.936, 1.952, 21.318], [9.46, 7.123, 14.642], [5.691, 0.544, 21.803], [10.941, 8.456, 22.891], [2.189, 0.541, 21.791], [10.93, 1.956, 21.312], [10.906, 5.924, 17.604], [3.42, 6.298, 17.602], [9.219, 6.032, 19.696], [9.189, 1.914, 23.275], [5.691, 5.792, 21.802], [1.917, 1.947, 14.796], [3.942, 8.454, 22.896], [7.451, 7.207, 21.317], [3.944, 7.201, 21.313], [3.943, 9.925, 21.505], [5.685, 4.353, 23.333], [7.226, 3.609, 17.573], [2.064, 8.482, 19.408], [2.19, 7.159, 23.261], [5.645, 0.818, 19.646], [2.15, 4.743, 18.073], [10.844, 7.363, 19.127], [9.201, 7.163, 23.274], [7.44, 4.68, 21.52], [3.882, 1.034, 17.585], [9.189, 0.548, 21.797], [2.19, 5.787, 21.795], [5.678, 4.819, 17.923], [5.684, 1.91, 23.279], [9.236, 3.308, 19.082], [5.696, 7.16, 23.272], [9.19, 4.358, 23.33], [10.94, 4.674, 21.509], [5.684, 6.314, 19.429], [7.446, 8.457, 22.901], [10.936, 3.203, 22.901], [2.192, 9.601, 23.316], [7.78, 6.105, 17.516], [5.686, 3.387, 19.527], [10.916, 8.784, 17.585], [7.397, 0.491, 12.945], [0.719, 3.367, 17.485], [7.112, 1.847, 15.17], [4.666, 3.27, 14.961], [7.429, 0.942, 17.758], [6.962, 7.684, 15.226], [3.751, 0.841, 15.33], [4.407, 1.504, 13.27], [2.898, 5.075, 14.755], [5.034, 6.872, 11.919], [2.739, 3.235, 13.502], [5.194, 5.582, 13.549], [8.789, 2.672, 12.082], [10.676, 1.877, 15.936], [1.465, 7.391, 15.354]]}, "run_times": ["melt and quench of 2 cells with the learned potential PET-MAD, 64 runs (162 atoms): 2,030 to 5,521 s each on 4 vCPUs (AMD EPYC, Intel Xeon).", "r²SCAN relaxation in VASP, 128 runs (162 atoms): 865 to 6,816 s each on 16 vCPUs (AMD EPYC, Intel Xeon).", "HSE06 single point in VASP, 4 runs (162 atoms): 1,138 to 2,024 s each on 16 vCPUs (AMD EPYC, Intel Xeon)."]}